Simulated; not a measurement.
{"formula": "AgMn(IO3)4", "space_group": "P-1", "property": "magnetic ordering temperature, exchange couplings and magnons", "method": {"name": "r²SCAN+rVV10 fit to collinear orders' energies, with a classical Monte Carlo", "program": "The DFT code and UppASD 6.0.2", "known_error": "On insulators in our tests, it came within a quarter of the measured ordering temperature for 8 of 17, and was mostly too high."}, "notes": ["The couplings are from the energies of collinear orders, with the relaxed crystal held. 22 runs were made, in cells of up to 72 atoms. The k-meshes have 12 to 24 points.", "The magnons are from linear spin-wave theory without anisotropy.", "The Curie–Weiss temperature is much rougher than an ordering temperature, and can have the wrong sign where couplings compete.", "A coupling's neighbours are the number of such pairs that an atom of its first site has, on average.", "With the same couplings, quantum spins S would have mean-field and Curie–Weiss temperatures (S + 1)/S times as large as these classical ones.", "For Cr, Mn, Fe and Ni, r²SCAN's couplings are about 1.2 to 2.2 times too strong (judging by Alaei et al., arXiv:2504.15764). Classical spins order too low, which partly hides that in the temperature.", "The values leave out spin–orbit coupling.", "The remaining notes are on the crystal's structure and ground state.", "Without a U, the gap in r²SCAN+rVV10 of a compound with moments on an open d shell can be several times too narrow.", "r²SCAN+rVV10 can choose the wrong magnetic order, or give one to a crystal that really has none."], "values": {"neel_temperature_K": 2.5, "mean_field_temperature_K": 11, "curie_weiss_temperature_K": -9.3, "model_keeps_the_order": true, "magnon_bandwidth_meV": 1.3, "fastest_magnon_speed_km_per_s": 0.89, "slowest_magnon_speed_km_per_s": 0.18, "mean_spins_with_what_they_induce_μB": {"Mn": 4.0}, "chief_couplings": [{"pair": "Mn–Mn", "distance_Å": 4.94, "neighbours": 1, "spins": "parallel", "J_meV": 0.34}, {"pair": "Mn–Mn", "distance_Å": 5.48, "neighbours": 1, "spins": "opposed", "J_meV": -2.18}, {"pair": "Mn–Mn", "distance_Å": 6.53, "neighbours": 1, "spins": "opposed", "J_meV": -0.11}, {"pair": "Mn–Mn", "distance_Å": 7.59, "neighbours": 2, "spins": "opposed", "J_meV": -0.05}, {"pair": "Mn–Mn", "distance_Å": 8.79, "neighbours": 1, "spins": "opposed", "J_meV": -0.19}, {"pair": "Mn–Mn", "distance_Å": 8.79, "neighbours": 1, "spins": "parallel", "J_meV": -0.03}, {"pair": "Mn–Mn", "distance_Å": 9.12, "neighbours": 1, "spins": "parallel", "J_meV": -0.14}]}, "structure": {"cell": {"a": 6.995, "b": 7.587, "c": 10.173, "alpha": 89.86, "beta": 103.11, "gamma": 100.49}, "sites": [["Ag", "2i", 0.1072, 0.1463, 0.4189], ["Mn", "2i", 0.4184, 0.0062, 0.7237], ["I", "2i", 0.1541, 0.3146, 0.7522], ["I", "2i", 0.2403, 0.7692, 0.0156], ["I", "2i", 0.2922, 0.2755, 0.1412], ["I", "2i", 0.3515, 0.6599, 0.4917], ["O", "2i", 0.0628, 0.2851, 0.194], ["O", "2i", 0.1032, 0.7192, 0.238], ["O", "2i", 0.1151, 0.3892, 0.5795], ["O", "2i", 0.1594, 0.0792, 0.7013], ["O", "2i", 0.1832, 0.1527, 0.981], ["O", "2i", 0.2185, 0.5301, 0.9922], ["O", "2i", 0.2666, 0.8118, 0.6002], ["O", "2i", 0.3343, 0.0753, 0.2461], ["O", "2i", 0.3793, 0.831, 0.8865], ["O", "2i", 0.4573, 0.1737, 0.5562], ["O", "2i", 0.4667, 0.7875, 0.1579], ["O", "2i", 0.4743, 0.4312, 0.3734]], "relaxed_in": "r²SCAN+rVV10", "starting_structure": "a measured one from the Crystallography Open Database"}, "ground_state": {"method": "r²SCAN+rVV10", "program": "dft", "energy_above_hull_meV_per_atom": 6, "magnetic_order": "antiferromagnetic"}, "notes_on_the_results": {"notes": ["They are fitted to E = −Σ J e·e over pairs of unit vectors, so a positive J favours parallel spins. There are 10 couplings, out to 9.3 Å, which take in those of longer bonds. Of the couplings, 3 are too small to tell from none, and taken as none. The fit has no separate term for 2 bonds within that reach, the shortest at 8.98 Å, so their couplings are either missing or taken in by others. The fit misses the energies by 0.01 meV per spin, where those energies span 2.7 meV per spin.", "All of one atom's couplings add up to: Mn +2.75 meV. In such a sum each counts as positive where it favours this order. In the model, parallel spins lie 2.6 meV per spin above this order, with the structure held.", "In the model this order is stable against every small turn, so no spiral, canting or other order lies lower."]}, "run_times": {"this_property": ["r²SCAN+rVV10 single point, 22 runs (spin-polarised): from 17 s (36 atoms, 24 k-points) to 55 s (72 atoms, 12 k-points) on 16 vCPUs, summing to 13 min.", "UppASD, classical Heisenberg Monte Carlo temperature scan with the model's ground state and spin waves (4 spins and 16 couplings per cell, supercells of some thousands of spins): 16 s on 16 vCPUs (AMD EPYC).", "Together these used 3.6 vCPU-hours."]}}